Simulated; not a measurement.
{"formula": "BiMnSn2Te5", "space_group": "P2_1", "property": "orbital make-up of the electronic states", "method": {"name": "r²SCAN+rVV10, with Löwdin's projections of the states", "program": "our DFT code", "known_error": "In our tests on 61 crystals, our DFT code and VASP agreed within 0.05 eV on a centre and 1 point on a share nine times in ten, but another choice of orbitals often changes a share by 10 to 60% of itself, and typically moves a centre by 0.1 eV, or by 0.3 for an early metal's d and 0.7 for a metal's p."}, "notes": ["Our DFT code projects the states on free atoms' orbitals, made orthogonal by Löwdin's method, and our own script averages over energy, so counts and shares are approximate.", "A shell's centre is the mean energy of the middle 80% of its filled states, over all its element's atoms, and its marks are the means around their 10% and 90% points. Its count includes its share of the bonds, so a formally empty shell has one too.", "Energies are from the valence-band top, and states are counted down to −12 eV, or −17 for Bi 6s, Bi 6p, Sn 5s, Sn 5p, Te 5s and Te 5p. A shell may have gaps between its marks, so its centre is a mean and needn't be a level. Weight in a distant band can pull a mark far out, and the centre too.", "The shares of the highest filled and the lowest empty state are means over any states that are degenerate with them. Those within 0.3 eV can differ, since a flatter band nearby can outweigh that state.", "The rest of the states lies in shells that aren't named, such as most elements' outer s, or in no orbital, as between the atoms. Most metals' empty p shells aren't projected on, so their neighbours' counts and shares take in part of that weight.", "These states are calculated without spin–orbit coupling, which would split Bi 6p, Sn 5p and Te 5p, and could mix or swap the make-up of the band edges.", "The remaining notes are on the crystal's structure and ground state.", "Without spin–orbit coupling, the gap in r²SCAN+rVV10 of a compound of Pb, Bi or Po can be far wider than the real one, as it is in PbTe and Bi₂Te₃.", "r²SCAN+rVV10 can choose the wrong magnetic order, or give one to a crystal that really has none."], "values": {"filled_shells": {"Bi 6s": {"electrons_per_atom": 1.9, "centre_eV": -11.09, "lower_mark_eV": -13.1, "upper_mark_eV": -5.7}, "Bi 6p": {"electrons_per_atom": 2.6, "centre_eV": null, "lower_mark_eV": null, "upper_mark_eV": -1.5}, "Mn 3d": {"electrons_per_atom": 5.5, "centre_eV": -3.23, "lower_mark_eV": -4.2, "upper_mark_eV": -1.4}, "Sn 5s": {"electrons_per_atom": 1.9, "centre_eV": -6.17, "lower_mark_eV": -9.0, "upper_mark_eV": -1.3}, "Sn 5p": {"electrons_per_atom": 2.0, "centre_eV": null, "lower_mark_eV": null, "upper_mark_eV": -1.0}, "Te 5s": {"electrons_per_atom": 1.8, "centre_eV": -11.08, "lower_mark_eV": -12.3, "upper_mark_eV": -7.5}, "Te 5p": {"electrons_per_atom": 4.4, "centre_eV": -2.56, "lower_mark_eV": -5.2, "upper_mark_eV": -0.7}}, "shares_within_0.3_eV_of_the_valence_band_top_percent": {"Te 5p": 69, "Sn 5s": 11, "Sn 5p": 7, "Mn 3d": 7, "Bi 6p": 2, "Te 5s": 1, "Bi 6s": 1, "the rest": 2}, "shares_within_0.3_eV_of_the_conduction_band_bottom_percent": {"Te 5p": 63, "Mn 3d": 17, "Sn 5p": 7, "Bi 6p": 4, "Te 5s": 3, "Sn 5s": 2, "Bi 6s": 1, "the rest": 3}, "shares_of_the_highest_filled_state_percent": {"Te 5p": 72, "Sn 5s": 10, "Mn 3d": 7, "Sn 5p": 6, "Bi 6p": 1, "Te 5s": 1, "the rest": 3}, "shares_of_the_lowest_empty_state_percent": {"Te 5p": 59, "Mn 3d": 19, "Sn 5p": 9, "Te 5s": 4, "Bi 6p": 3, "Sn 5s": 2, "Bi 6s": 1, "the rest": 3}}, "structure": {"cell": {"a": 4.328, "b": 13.731, "c": 9.829, "beta": 102.27}, "sites": [["Bi", "2a", 0.2009, 0, 0.4326], ["Mn", "2a", 0.4754, 0.4456, 0.9348], ["Sn", "2a", 0.0246, 0.32, 0.2609], ["Sn", "2a", 0.1054, 0.6807, 0.2232], ["Te", "2a", 0.062, 0.0544, 0.1393], ["Te", "2a", 0.2704, 0.6561, 0.5305], ["Te", "2a", 0.3425, 0.3459, 0.6913], ["Te", "2a", 0.3708, 0.0159, 0.7975], ["Te", "2a", 0.4453, 0.2728, 0.0574]], "relaxed_in": "r²SCAN+rVV10", "starting_structure": "a calculated one from the Alexandria database"}, "ground_state": {"method": "r²SCAN+rVV10", "program": "our DFT code", "energy_above_hull_meV_per_atom": 88, "magnetic_order": "antiferromagnetic"}, "notes_on_the_results": {"notes": ["Part of Bi 6p lies far down, among the s bands, which pull its lower mark down to −9.1 eV, and can pull its centre too, which comes out at −3.69 eV, so neither is given as a value.", "Part of Sn 5p lies far down, among the s bands, which pull its lower mark down to −10.1 eV, and can pull its centre too, which comes out at −3.36 eV, so neither is given as a value.", "The remaining notes are on the crystal's structure and ground state.", "The crystal's relaxation began in space group Cmc2_1 with 18 atoms in the primitive cell, and didn't keep that symmetry."]}, "run_times": {"this_property": ["Our DFT code, r²SCAN+rVV10 single point with density of states (36 atoms, 36 k-points, 168-point k-mesh for the density of states, spin-polarised): 22 min on 16 vCPUs (AMD EPYC)."]}}